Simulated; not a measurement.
{"formula": "MoP4O12", "space_group": "C2/c", "property": "altermagnetism and spin splitting", "method": {"name": "r²SCAN+U (U = 2.7 eV on Mo)", "program": "dft", "known_error": "Its classing of a given order agreed with a second analysis for all 137 antiferromagnets in our tests, and r²SCAN overstated the largest splitting by 40% in the one metal that we set against photoemission (Yang et al., arXiv:2405.12575)."}, "notes": ["These values belong to the calculated collinear order, which may well not be the real one, and another order would have others.", "The remaining notes are on the crystal's structure and ground state.", "The gap in r²SCAN+U may be too narrow, but a U on Mo or W can also open a gap in a crystal that is really a metal.", "r²SCAN+U can choose the wrong magnetic order, or give one to a crystal that really has none."], "caution": "Some of these results are doubtful; see the notes after them.", "structure": {"cell": {"a": 11.911, "b": 8.335, "c": 9.956, "beta": 117.98}, "sites": [["Mo", "4c", 0.25, 0.25, 0], ["P", "8f", -0.0128, 0.2381, 0.0252], ["P", "8f", 0.1805, 0.0024, 0.6993], ["O", "8f", 0.0369, 0.3804, 0.4099], ["O", "8f", 0.0533, 0.0947, 0.1499], ["O", "8f", 0.0658, 0.2451, 0.9391], ["O", "8f", 0.1435, 0.1503, 0.5875], ["O", "8f", 0.2229, 0.0611, 0.8586], ["O", "8f", 0.2248, 0.4025, 0.8224]], "relaxed_in": "r²SCAN+U (U = 2.7 eV on Mo)", "starting_structure": "a calculated one from the Materials Project"}, "values": {"is_altermagnet": true, "largest_spin_moment_within_a_sphere_μB": 1.14, "wave_type": "d", "mean_splitting_in_the_top_1_eV_of_filled_states_eV": 0.007, "mean_splitting_in_the_bottom_1_eV_of_empty_states_eV": 0.009, "largest_splitting_in_those_filled_states_eV": 0.038, "is_clearly_below_other_sorts_of_order": false, "best_other_order_less_best_altermagnet_meV_per_magnetic_atom": 0.0}, "ground_state": {"method": "r²SCAN+U", "program": "dft", "energy_above_hull_meV_per_atom": 33, "magnetic_order": "antiferromagnetic"}, "notes_on_the_results": {"notes": ["In the calculated order, spins are opposed in all of the Mo–Mo pairs at 5.69 Å and in all at 6.49 Å. The real crystal's pattern can be another.", "It is an altermagnet, of d-wave type. No translation or inversion takes one spin's atoms to the other's, but a twofold rotation does. So the two spins' bands are split, with a sign that changes across two surfaces through Γ. Of the orders that were searched, the best that isn't an altermagnet lies within 0.5 meV per Mo of it, which is too close to rank. That compares the best order of each sort on the structure and k-points of the search's rougher runs, and so leaves out what each gains by relaxing. An order that alternates from cell to cell is no altermagnet. For each of the 5 distinct ways to double the cell, the one that is most like this order was also run, with no atom moved from this order's own relaxed structure. The lowest of those, which alternates across the (001) planes, lies within 0.5 meV per Mo of it, which is too close to rank. The energy that is given for the best other order counts the lowest of the doubled cells too.", "The splittings leave out spin–orbit coupling, and are between each band and the same band of the other spin at its k-point. A mean splitting is over a mesh of 251 k-points that is skewed to keep off the planes where symmetry allows no splitting. The largest splitting found in the top 1 eV of the filled states is 0.038 eV, between −1.03 and −0.99 eV from the valence top, at a point near k = (0.08, 0.67, 0.25). Bands are paired in order of energy, which understates a splitting where they cross. Here k is in the reciprocal axes of the conventional cell.", "The remaining notes are on the crystal's structure and ground state.", "Another structure of this formula, one from the Materials Project in space group C2/c too but with its atoms arranged differently, lies 23 meV per atom below the crystal."]}, "run_times": {"this_property": ["r²SCAN+U single point with band energies (34 atoms, 100 k-points, bands at 125 k-points, spin-polarised): 48 s on 16 vCPUs (AMD EPYC).", "r²SCAN+U single point, 6 runs (spin-polarised): from 18 s (34 atoms, 4×4×4 k-mesh) to 2.2 min (68 atoms, 32 k-points) on 16 vCPUs, summing to 6.9 min.", "Together these used 2.1 vCPU-hours."]}}